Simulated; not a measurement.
{"formula": "Ti5NbBi2", "space_group": "I4/mmm", "property": "Bader charges", "method": {"name": "r²SCAN, with Bader's analysis of the density", "program": "our DFT code", "known_error": "In our tests on over 100 crystals, our DFT code's and VASP's mean charges of an element differed by 0.01 e in the median, and by about 0.3 e at most, in perchlorates, where our DFT code's match a calculation with all the electrons."}, "notes": ["Sites are numbered by element in the order of the structure's list, and are given only where an element's atoms differ by 0.05 e or more.", "A Bader charge is not an oxidation state: in a salt it's usually smaller, and in an alloy it also counts how the atoms share the space.", "Our own script averages the atoms' charges, and gives any maximum of the density on a bond between two like atoms of a non-metal or metalloid to those atoms.", "Electrons between the atoms, as in an electride, count as an atom's unless the density has a maximum there.", "The values leave out spin–orbit coupling.", "The remaining notes are on the crystal's structure and ground state.", "r²SCAN can give a metal moments that are too large, or that the real one lacks, and can choose the wrong order."], "caution": "The crystal's structure or ground state is in some doubt; see the notes after the results.", "values": {"mean_charges_e": {"Ti": 0.64, "Nb": -0.71, "Bi": -1.24}, "charges_of_unlike_sites_e": {"Ti1": 0.57, "Ti2": 0.66}, "mean_basin_volumes_Å3": {"Ti": 14.3, "Nb": 23.4, "Bi": 28.1}}, "structure": {"cell": {"a": 4.993, "c": 12.135}, "sites": [["Ti", "2a", 0, 0, 0], ["Ti", "8g", 0, 0.5, 0.1186], ["Nb", "2b", 0, 0, 0.5], ["Bi", "4e", 0, 0, 0.2491]], "relaxed_in": "r²SCAN", "starting_structure": "a calculated one from the Alexandria database"}, "ground_state": {"method": "r²SCAN", "program": "our DFT code", "energy_above_hull_meV_per_atom": 39, "magnetic_order": "antiferromagnetic"}, "notes_on_the_results": {"notes": ["The remaining notes are on the crystal's structure and ground state.", "Another structure of this formula, one built by analogy with a form of Ti₅NbSb₂, in space group P-4m2, lies 13 meV per atom below the crystal.", "In its magnetic order, a distortion strains the crystal by up to 0.2% and shifts atoms by up to 0.02 Å, which is averaged out in the structure that is given."]}, "run_times": {"this_property": ["Our DFT code, r²SCAN single point with Bader charges, 2 runs (16 atoms, 288 k-points, spin-polarised): 1.9 to 5.8 min each on 16 vCPUs (Intel Xeon)."]}}